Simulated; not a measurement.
{"formula": "Ba2CrMoO6", "space_group": "I4/mmm", "property": "quasiparticle band gap", "method": {"name": "G₀W₀ from r²SCAN, without phonons or spin–orbit coupling", "program": "VASP 6.6.1", "known_error": "In our tests on 16 magnetic insulators of 3d metals, G₀W₀ from r²SCAN missed the measured gap, mostly an optical one, by 0.35 eV on average and by 1.1 at worst, and was usually too narrow, but in one more, which r²SCAN leaves nearly without a gap, it was 2.3 eV too narrow."}, "notes": ["The remaining notes are on the crystal's structure and ground state.", "The gap in r²SCAN+U may be too narrow, but a U on Mo or W can also open a gap in a crystal that is really a metal.", "r²SCAN+U can choose the wrong magnetic order, or give one to a crystal that really has none."], "values": {"band_gap_eV": null}, "structure": {"cell": {"a": 5.722, "c": 7.873}, "sites": [["Ba", "4d", 0, 0.5, 0.25], ["Cr", "2a", 0, 0, 0], ["Mo", "2b", 0, 0, 0.5], ["O", "4e", 0, 0, 0.2566], ["O", "8h", 0.2494, 0.2494, 0]], "relaxed_in": "r²SCAN+U (U = 1 eV on Cr and 2.7 eV on Mo)", "starting_structure": "a calculated one from the Materials Project"}, "ground_state": {"method": "r²SCAN+U", "program": "our DFT code", "energy_above_hull_meV_per_atom": 14, "band_gap_eV": 0.82, "magnetic_order": "antiferromagnetic"}, "notes_on_the_results": {"notes": ["G₀W₀ gives no result, since VASP's run in r²SCAN ended with no gap, and so would screen the crystal as a metal."]}, "run_times": {"this_property": ["VASP, ground state for G₀W₀, unfinished (20 atoms, 2 k-points): 1.9 min on 16 vCPUs (Intel Xeon)."]}}